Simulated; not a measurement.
{"material": "amorphous SiO₂/largely crystalline HfO₂ with an oxide layer of 75% Ho and 25% Nb", "family": "dipole layers between amorphous silica and largely crystalline hafnia", "design": {"dopant": "Nb", "codopant": "Ho", "share": 75}, "added_cations_1e14_per_cm2": {"Ho": 5.44, "Nb": 1.81}, "method": "Learned potentials made this structure. NEP89 quenched the two films, and PET-MAD relaxed them, and then, with every mass set to 25 u, melted the middle of the stack at 5000 K, held it at 3200 K for 4.5 ps, cooled it to 1400 K in 9 ps and then to 100 K, and relaxed it. r²SCAN in our DFT code at 500 eV (PAW, Γ point, dipole correction) then relaxed it for up to 12 steps, towards 0.12 eV/Å. Atoms tagged 0 stayed where the potentials put them, and those tagged 2 moved as one body. The undoped stacks' and crystalline oxides' values were calculated beforehand in our DFT code, with the same PAW files. A threshold shift is the vacuum step of a blank, which is the same stack with a layer of HfO₂, less this stack's. The learned potential is poor for open 4f shells, so it melted Y in place of Ho, and only the DFT relaxation tells the two apart. There Ho is trivalent, with its 4f electrons held in the core, so their levels are left out of the gap.", "check_against_measurements": "This method missed its check: for six elements, differences between mean shifts were 0.32 V off, where 0.25 was allowed and predicting no change gives 0.44. That supports a large change's direction, and not its size. The other quantities are unchecked. No measured shift was compared for Ho. No measured shift was compared for Nb.", "limits": "There is no silicon channel, gate metal or fixed charge, and the layer was put at the interface by hand. The potentials have no explicit long-range electrostatics. PET-MAD's energies favour large dipoles more than r²SCAN's do, so it probably exaggerates differences between layers. The slab's free faces can set its gap. The melt's height is fixed by an assumed volume for each oxide, which the added thickness mostly repeats.", "note": "This is one small glass. Its step scatters from glass to glass by 0.6 to 1.2 V, depending on the layer, so only the mean of many is a prediction. A state's shares are as our DFT code divides it among the atoms, and another division would give other shares.", "caution": "Some of these results are doubtful; see the notes after them.", "zero_of_the_shifts": "The blank only adds HfO₂ to HfO₂, which should shift nothing, yet its vacuum step lies 0.26 ± 0.05 V from that of the stack with no layer, for an unknown cause. So the zero of these shifts is unsure by about that much, and those from the blank were mostly more negative than the measured ones.", "threshold_shift_of_all_cells_V": {"mean": -0.393, "standard_error": 0.077, "cells": 127, "mean_from_the_stack_with_no_layer": -0.137}, "r2SCAN": {"vacuum_step_hafnia_less_silica_eV": -0.878, "slab_gap_eV": 4.148, "highest_filled_state_shares": {"Si": 0.02, "O": 0.95, "Hf": 0.01, "Ho": 0.02, "Nb": 0.0}, "lowest_empty_state_shares": {"Si": 0.39, "O": 0.58, "Hf": 0.0, "Ho": 0.01, "Nb": 0.02}, "threshold_shift_V": -0.738, "largest_force_left_eV_per_angstrom": 0.318, "dopants": {"Ho": {"effective_coordination_number": 5.42, "oxygen_bond_angstrom": 2.25, "share_of_its_oxygens_on_Si": 0.32, "share_of_its_oxygens_on_Hf": 0.52}, "Nb": {"effective_coordination_number": 4.3, "oxygen_bond_angstrom": 1.89, "share_of_its_oxygens_on_Si": 0.11, "share_of_its_oxygens_on_Hf": 0.33}}, "Si_O_Si_bridges": 44, "oxygens_on_one_Si": 8, "O_O_bonds": 0}, "structure_from_the_learned_potentials": {"cell_angstrom": [10.5, 10.5, 29.0], "elements": "Si O Si O O O O O O Si O O O O Si Si O Si O Si O O O O Si O Si Si O O Si O O Si Si Si O O O Si O Si O O O Si Si Si Si O O O O O O O O O O O Si Si O O Si O O Si O O O O Hf O O O O O O O O O O O Hf Hf Hf O Hf O O O O O Hf Hf O O Hf O Hf O O O Hf O O O O Hf Hf O O Hf O O O O Hf Hf O O Hf Hf O O Hf O O Hf O O O Hf Hf O O O Hf O Hf O Hf O O O Ho O O Ho Ho O Nb Ho O O O Ho O O O O Ho O Nb O", "tags": "1110101011001010111000011000011000001001101011011110011011100010000111001111212221121112122211122121222212112221222121112112111221111221122122221111111111111111111111", "positions_angstrom": [[4.708, 9.776, 11.704], [10.474, 1.004, 10.328], [3.84, 0.249, 14.572], [9.895, 1.526, 6.145], [3.322, 2.44, 12.452], [2.95, 8.216, 5.423], [4.024, 9.842, 13.177], [3.954, 6.67, 8.848], [8.535, 2.078, 11.839], [9.965, 1.342, 11.852], [7.539, 0.433, 5.377], [5.524, 9.154, 5.348], [1.858, 4.584, 12.537], [8.316, 4.594, 7.789], [7.074, 8.476, 10.713], [4.426, 3.384, 8.671], [5.015, 0.796, 11.25], [7.252, 4.117, 8.869], [1.86, 2.716, 10.382], [0.412, 2.685, 6.688], [1.203, 8.597, 7.335], [1.874, 0.763, 8.313], [1.94, 2.366, 6.272], [10.169, 5.995, 11.275], [8.884, 6.222, 12.243], [10.326, 4.081, 6.123], [7.068, 9.426, 5.818], [8.041, 10.284, 8.418], [0.317, 2.795, 8.317], [6.133, 7.808, 9.539], [1.898, 3.104, 11.988], [9.375, 7.399, 7.369], [2.1, 6.208, 6.918], [9.219, 7.242, 5.751], [4.06, 9.236, 6.078], [2.875, 1.327, 7.123], [0.505, 2.416, 12.57], [3.12, 4.274, 8.343], [8.546, 5.795, 5.426], [7.523, 3.284, 12.317], [6.127, 9.016, 11.9], [1.636, 7.568, 6.145], [8.035, 7.401, 11.463], [5.764, 4.244, 8.318], [7.531, 3.695, 10.299], [4.687, 2.326, 11.601], [8.265, 1.59, 6.254], [4.583, 8.156, 9.089], [0.756, 6.918, 10.475], [4.526, 3.088, 10.205], [7.748, 9.792, 9.942], [0.289, 7.352, 5.218], [3.415, 0.221, 6.079], [1.777, 7.502, 11.53], [4.027, 9.052, 10.362], [9.588, 9.929, 8.082], [10.222, 1.463, 15.228], [5.906, 3.088, 12.302], [8.968, 9.233, 15.194], [7.849, 1.303, 7.833], [10.303, 8.498, 8.132], [2.657, 5.803, 8.392], [1.42, 5.922, 9.392], [7.112, 9.356, 7.45], [8.732, 4.411, 6.245], [4.313, 8.902, 7.629], [8.168, 8.371, 5.217], [1.03, 1.774, 9.358], [9.546, 6.456, 13.734], [10.462, 8.077, 9.663], [4.19, 2.051, 7.769], [7.878, 3.098, 5.752], [4.534, 9.523, 17.964], [7.624, 2.997, 13.982], [9.319, 5.919, 17.955], [9.462, 8.566, 18.017], [0.794, 4.208, 23.782], [4.285, 5.866, 20.085], [4.295, 4.208, 23.782], [0.795, 9.457, 23.783], [9.547, 1.799, 21.773], [4.364, 3.174, 19.909], [0.876, 9.946, 16.456], [7.795, 9.456, 23.782], [7.849, 9.793, 18.573], [4.277, 4.569, 18.409], [6.118, 7.208, 19.638], [4.296, 9.457, 23.782], [2.543, 7.263, 19.65], [6.046, 9.774, 21.963], [6.044, 1.801, 21.773], [9.546, 9.774, 21.962], [9.483, 0.63, 18.231], [7.842, 8.402, 20.026], [0.832, 4.978, 17.686], [2.544, 8.306, 23.353], [4.292, 7.017, 23.72], [2.637, 5.931, 18.078], [9.546, 3.057, 23.355], [0.83, 3.863, 16.044], [4.296, 5.642, 22.252], [7.798, 4.208, 23.783], [7.798, 7.015, 23.723], [4.297, 1.767, 23.729], [9.561, 7.186, 19.64], [2.545, 4.526, 21.964], [4.411, 8.365, 19.69], [4.293, 0.627, 20.028], [9.546, 4.521, 21.96], [6.046, 3.057, 23.356], [9.546, 8.306, 23.354], [7.73, 0.62, 20.141], [0.796, 7.015, 23.727], [4.297, 0.395, 22.257], [2.54, 7.052, 21.769], [2.465, 8.716, 18.182], [0.796, 1.766, 23.728], [6.09, 0.482, 18.076], [7.772, 4.537, 18.31], [0.734, 9.902, 18.474], [2.547, 1.804, 21.774], [8.078, 4.835, 12.401], [9.477, 2.001, 19.685], [2.546, 3.059, 23.357], [0.824, 0.906, 20.086], [0.728, 8.462, 19.926], [2.726, 1.925, 19.65], [6.047, 4.524, 21.964], [6.046, 7.05, 21.771], [5.996, 1.906, 19.568], [6.373, 8.524, 17.99], [10.232, 3.497, 18.713], [7.852, 5.856, 20.11], [7.797, 0.392, 22.255], [0.795, 5.644, 22.253], [4.665, 4.648, 16.142], [0.788, 5.924, 19.972], [7.796, 1.765, 23.725], [0.797, 0.394, 22.256], [8.149, 3.905, 16.442], [7.798, 5.641, 22.253], [9.549, 7.05, 21.771], [6.046, 8.307, 23.352], [2.547, 9.778, 21.965], [4.38, 7.555, 16.959], [3.532, 6.817, 14.506], [9.034, 7.185, 15.885], [7.736, 3.089, 19.709], [4.908, 1.427, 14.842], [9.581, 3.438, 14.776], [1.657, 1.823, 16.302], [1.093, 8.6, 14.236], [5.004, 6.45, 15.65], [6.147, 2.968, 15.609], [3.953, 9.785, 15.93], [2.32, 0.812, 14.563], [6.11, 5.742, 18.196], [1.512, 6.521, 13.347], [5.906, 3.193, 17.916], [0.666, 6.558, 16.249], [2.462, 0.721, 18.093], [2.503, 3.375, 18.158], [2.268, 8.106, 16.057], [9.977, 0.028, 12.772], [10.464, 10.086, 14.609], [6.786, 6.707, 15.295]]}, "structure_after_r2SCAN": {"cell_angstrom": [10.5, 10.5, 29.0], "elements": "Si O Si O O O O O O Si O O O O Si Si O Si O Si O O O O Si O Si Si O O Si O O Si Si Si O O O Si O Si O O O Si Si Si Si O O O O O O O O O O O Si Si O O Si O O Si O O O O Hf O O O O O O O O O O O Hf Hf Hf O Hf O O O O O Hf Hf O O Hf O Hf O O O Hf O O O O Hf Hf O O Hf O O O O Hf Hf O O Hf Hf O O Hf O O Hf O O O Hf Hf O O O Hf O Hf O Hf O O O Ho O O Ho Ho O Nb Ho O O O Ho O O O O Ho O Nb O", "tags": "1110101011001010111000011000011000001001101011011110011011100010000111001111212221121112122211122121222212112221222121112112111221111221122122221111111111111111111111", "positions_angstrom": [[4.657, 9.808, 11.647], [10.505, 0.797, 10.216], [4.057, 0.3, 14.432], [9.895, 1.526, 6.145], [3.305, 2.731, 12.456], [2.95, 8.216, 5.423], [3.934, 9.805, 13.086], [3.954, 6.67, 8.848], [8.55, 2.013, 11.384], [9.846, 1.087, 11.682], [7.539, 0.433, 5.377], [5.524, 9.154, 5.348], [1.202, 4.307, 12.708], [8.316, 4.594, 7.789], [7.042, 8.483, 10.696], [4.426, 3.384, 8.671], [4.87, 0.866, 11.257], [7.241, 4.18, 8.874], [1.801, 2.65, 10.401], [0.412, 2.685, 6.688], [1.203, 8.597, 7.335], [1.874, 0.763, 8.313], [1.94, 2.366, 6.272], [9.94, 5.88, 10.951], [8.84, 6.146, 12.1], [10.326, 4.081, 6.123], [7.068, 9.426, 5.818], [8.041, 10.284, 8.418], [0.317, 2.795, 8.317], [6.113, 7.821, 9.516], [1.738, 2.958, 12.01], [9.375, 7.399, 7.369], [2.1, 6.208, 6.918], [9.219, 7.242, 5.751], [4.06, 9.236, 6.078], [2.875, 1.327, 7.123], [0.487, 1.984, 12.495], [3.12, 4.274, 8.343], [8.546, 5.795, 5.426], [7.604, 3.177, 12.09], [6.104, 9.106, 11.84], [1.636, 7.568, 6.145], [7.909, 7.334, 11.448], [5.764, 4.244, 8.318], [7.462, 3.838, 10.331], [4.662, 2.416, 11.632], [8.265, 1.59, 6.254], [4.568, 8.158, 9.075], [0.67, 6.811, 10.426], [4.549, 3.136, 10.208], [7.756, 9.78, 9.936], [0.289, 7.352, 5.218], [3.415, 0.221, 6.079], [1.67, 7.226, 11.564], [3.99, 9.066, 10.32], [9.588, 9.929, 8.082], [10.234, 1.331, 14.97], [5.952, 3.116, 12.308], [8.872, 9.094, 15.27], [7.849, 1.303, 7.833], [10.303, 8.498, 8.132], [2.657, 5.803, 8.392], [1.39, 5.87, 9.339], [7.112, 9.356, 7.45], [8.732, 4.411, 6.245], [4.313, 8.902, 7.629], [8.168, 8.371, 5.217], [0.997, 1.724, 9.337], [9.608, 6.444, 13.512], [10.509, 8.086, 9.657], [4.19, 2.051, 7.769], [7.878, 3.098, 5.752], [4.767, 9.391, 17.654], [7.903, 2.632, 13.657], [9.543, 5.835, 17.561], [9.777, 8.422, 17.716], [1.042, 4.004, 23.368], [4.521, 5.654, 19.668], [4.543, 4.004, 23.368], [1.043, 9.253, 23.368], [9.795, 1.595, 21.359], [4.63, 2.969, 19.415], [1.007, 9.892, 16.131], [8.043, 9.252, 23.368], [8.101, 9.607, 18.115], [4.511, 4.409, 17.971], [6.367, 7.016, 19.226], [4.544, 9.252, 23.368], [2.788, 7.063, 19.236], [6.294, 9.57, 21.548], [6.292, 1.597, 21.359], [9.794, 9.569, 21.548], [9.731, 0.503, 17.825], [8.078, 8.228, 19.608], [1.023, 4.884, 17.291], [2.793, 8.102, 22.939], [4.54, 6.812, 23.306], [2.885, 5.746, 17.66], [9.794, 2.853, 22.941], [0.942, 3.752, 15.69], [4.544, 5.438, 21.838], [8.046, 4.003, 23.369], [8.046, 6.811, 23.309], [4.545, 1.563, 23.315], [9.806, 7.035, 19.272], [2.793, 4.322, 21.55], [4.629, 8.148, 19.294], [4.552, 0.414, 19.607], [9.794, 4.317, 21.546], [6.294, 2.852, 22.942], [9.794, 8.102, 22.94], [7.996, 0.426, 19.71], [1.044, 6.811, 23.312], [4.545, 0.19, 21.843], [2.788, 6.848, 21.355], [2.643, 8.528, 17.788], [1.044, 1.562, 23.314], [6.343, 0.3, 17.669], [8.063, 4.344, 17.905], [0.97, 9.718, 18.177], [2.795, 1.6, 21.36], [8.174, 4.709, 12.455], [9.673, 1.839, 19.283], [2.794, 2.854, 22.943], [1.043, 0.76, 19.694], [1.0, 8.273, 19.624], [2.972, 1.748, 19.258], [6.295, 4.32, 21.55], [6.294, 6.846, 21.356], [6.257, 1.72, 19.129], [6.601, 8.334, 17.609], [10.231, 3.394, 18.216], [8.108, 5.663, 19.695], [8.045, 0.188, 21.841], [1.043, 5.439, 21.839], [4.839, 4.521, 15.762], [1.021, 5.717, 19.535], [8.044, 1.561, 23.31], [1.045, 0.19, 21.842], [8.362, 4.069, 15.917], [8.046, 5.437, 21.839], [9.797, 6.845, 21.357], [6.294, 8.103, 22.938], [2.795, 9.574, 21.551], [4.556, 7.458, 16.539], [3.555, 6.736, 14.15], [9.066, 6.934, 15.605], [7.936, 2.91, 19.345], [5.31, 1.28, 14.469], [9.824, 3.384, 14.284], [1.59, 1.699, 16.147], [0.979, 8.582, 13.986], [5.086, 6.338, 15.22], [6.397, 2.932, 15.19], [4.142, 9.761, 15.707], [2.657, 1.074, 14.521], [6.353, 5.557, 17.804], [1.443, 6.344, 13.429], [6.238, 3.017, 17.453], [0.89, 6.475, 15.813], [2.685, 0.535, 17.746], [2.59, 3.222, 17.853], [2.447, 8.199, 15.635], [9.597, -0.188, 12.63], [10.271, 9.951, 14.468], [6.847, 6.604, 14.814]]}, "notes_on_the_results": {"known_limit": "Where our DFT code holds a lanthanide's 4f shell in the core, it uses pslibrary's PAW files with an added f projector. That projector was set by agreement with VASP, so a repeat in VASP isn't wholly independent. "}, "run_times": ["melt and quench of 2 cells with the learned potential PET-MAD, 64 runs (166 atoms): 2,017 to 4,886 s each on 4 vCPUs (AMD EPYC, Intel Xeon).", "r²SCAN relaxation in our DFT code, 128 runs (166 atoms): 128 to 1,450 s each on 16 vCPUs (AMD EPYC, Intel Xeon).", "HSE06 single point in our DFT code, 4 runs (166 atoms): 413 to 630 s each on 16 vCPUs (AMD EPYC)."]}